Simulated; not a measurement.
{"formula": "Sr2Nb2O7", "space_group": "Cmc2_1", "property": "barrier to an ion's migration", "of": {"ion": "Sr", "charge": 2, "mechanism": "vacancy", "path": "the easiest"}, "method": {"name": "r²SCAN in a supercell, on paths from nudged elastic bands in the learned potential PET-MAD", "program": "The DFT code, with UPET 0.3.1 and ASE 3.30 for the paths", "known_error": "For doubly charged ions in crystals without moments we have compared only four barriers with measurements, which plain r²SCAN missed by 0.1 to 0.3 eV, three of them too low; the highest of those barriers is about 2.7 eV."}, "notes": ["The barrier is the least energy, above the lowest form of one isolated vacancy, at which the hops that were found join into an endless path. The energy to make the vacancy, its binding to other defects, and zero-point motion are left out.", "The supercell has 88 atoms and repeats every 9.8 Å, with the crystal's lattice held. The vacancy is made by removing Sr²⁺, against a uniform background charge, so no polaron goes with it.", "The potential's own values and the size corrections come from structures that the learned potential PET-MAD relaxed and DFT didn't. The potential was trained on r²SCAN, and has no notion of charge.", "Each energy has its own size correction, for the strain between the defect and its periodic copies, which the potential finds in a cell of 264 atoms. By a sum over point charges, the charge's interaction with its copies makes the barrier too high by about 0.4 eV divided by the static permittivity, which wasn't calculated.", "An element's sites are numbered in the order in which the structure lists them.", "Fixed settings of the search for hops, unless a run says otherwise: BFGS relaxes the defect's forms to 0.015 eV/Å or for 150 steps, whichever comes first. A band starts with 5 to 9 images between its ends, and has springs of 1 eV/Å² and the improved tangent. FIRE moves it to 0.3 eV/Å or for 25 steps, and then, with its top image climbing and looser limits for the others, to 0.04 eV/Å or for 80 steps. A band that passes a resting place is split there. A top image that hasn't settled is then moved on its own, by BFGS. A hop is given up if its ends relax to other places, if over 0.12 eV/Å is left on its top image, or if an atom jumps over 2.2 Å between images. In a larger cell BFGS relaxes each form and saddle to 0.01 eV/Å or for 110 steps, with a saddle kept from moving along its band. Any band still running 120 minutes into the search is stopped, and so is any relaxation at 180 minutes.", "Fixed settings of DFT's correction of a hop: it takes up to 10 quasi-Newton steps, which start from the potential's force constants and move no atom over 0.2 Å. They end once the next is predicted to change the energy by under 0.02 eV, or 0.06 after the last that is allowed, and that change is added. A saddle whose first forces reach 0.15 eV/Å (rms) is also tested by a step off it, if any step is left.", "The remaining notes are on the crystal's structure and ground state.", "In a wide-gap oxide of Ti, V, Nb, Ta, Mo or W, the gap in r²SCAN is typically 0 to 15% below the measured edge of absorption, by our tests."], "caution": "Some of these results are doubtful; see the notes after them.", "values": {"barrier_eV": 3.06, "path_crosses_the_crystal": "along c", "hops_calculated_in_DFT": [{"between": "Sr1 and Sr1", "length_Å": 3.99, "direction": "in the bc plane", "saddle_above_the_lowest_form_eV": 3.06}, {"between": "Sr2 and Sr2", "length_Å": 4.16, "saddle_above_the_lowest_form_eV": 3.11}, {"between": "Sr1 and Sr2", "length_Å": 4.88, "direction": "in the bc plane", "saddle_above_the_lowest_form_eV": 3.4}], "neighbours_of_the_moving_ion": {"at_the_limiting_saddle": "4 O at 2.34 to 2.50 Å, 2 more O at 2.96 Å and 4 Nb at 3.13 to 3.31 Å", "nearest_other_atom_there": "O at 3.24 Å", "nearest_O_there_had_they_not_moved": "1.61 to 2.30 Å", "nearest_O_when_it_is_on_its_lattice_site": "9 at 2.54 to 2.91 Å"}, "size_correction_in_the_barrier_eV": 0.3, "by_the_learned_potential_alone": {"barrier_eV": 2.88, "energies_along_the_limiting_hop_without_size_correction_eV": [0.11, 0.33, 0.82, 1.85, 2.58, 1.73, 0.68, 0.27, 0.0], "limiting_hop_bows_by_Å": 0.3}}, "structure": {"cell": {"a": 3.961, "b": 26.878, "c": 5.736}, "sites": [["Sr", "4a", 0, 0.0515, 0], ["Sr", "4a", 0, 0.2078, 0.4339], ["Nb", "4a", 0, 0.3383, 0.4677], ["Nb", "4a", 0, 0.4418, 0.9989], ["O", "4a", 0, 0.0486, 0.5266], ["O", "4a", 0, 0.1508, 0.0029], ["O", "4a", 0, 0.2855, 0.6798], ["O", "4a", 0, 0.3001, 0.2057], ["O", "4a", 0, 0.3895, 0.7949], ["O", "4a", 0, 0.4073, 0.3028], ["O", "4a", 0, 0.4923, 0.7522]], "relaxed_in": "r²SCAN", "starting_structure": "a measured one from the Crystallography Open Database"}, "ground_state": {"method": "r²SCAN", "program": "dft", "energy_above_hull_meV_per_atom": 0, "magnetic_order": "none"}, "notes_on_the_results": {"notes": ["In PET-MAD the perfect supercell is slightly unstable: relaxed from small random shifts, its atoms end up to 0.28 Å from their sites, and its energy falls by 1.3 meV per atom, or 0.11 eV in all. The hops are those of the distorted supercell, with one of each kind standing for the rest, though sites that should be alike differ by 0.11 eV.", "As the potential relaxes it, without DFT, the vacancy is lowest at Sr1. It is 0.83 eV higher at Sr2.", "On the potential's vacancy and saddle, r²SCAN found forces of 0.10 eV/Å (rms). Relaxing them in r²SCAN moved atoms by up to 0.07 Å. That took 1 step for the vacancy and 1 step for the saddle.", "Joining hops into one network in all three directions takes 3.16 eV without a size correction, by a calculation that rests partly on structures which only the potential relaxed.", "In the supercell the potential has 2.58 eV for the saddle that limits its own easiest path, and on the same structures, with no atom moved, a second potential, PET-OMat, has 2.77 eV.", "The search follows a limited number of forms and hops, and can miss a lower path. Of 10 candidate hops, 6 were followed to a saddle."]}, "run_times": {"this_property": ["The learned potential PET-MAD, relaxations and nudged elastic bands for a vacancy's hops (87 atoms, at least 6 paths, minima and saddles relaxed again with 263 atoms): 23 min on 16 vCPUs (Intel Xeon).", "The learned potential PET-MAD, finite-difference Hessian to precondition DFT's steps, 4 runs (87 atoms): 73 s to 2.0 min each on 4 vCPUs, summing to 6.8 min.", "r²SCAN single point, 8 runs (87 atoms, 1 k-point, charged cell): 17 to 50 s each on 4 vCPUs, summing to 4.2 min.", "Together these used 7.0 vCPU-hours."]}}